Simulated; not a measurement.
{"material": "amorphous SiO₂/largely crystalline HfO₂ with an oxide layer of 75% V and 25% La", "family": "dipole layers between amorphous silica and largely crystalline hafnia", "design": {"dopant": "La", "codopant": "V", "share": 75}, "added_cations_1e14_per_cm2": {"La": 1.81, "V": 5.44}, "method": "Learned potentials made this structure. NEP89 quenched the two films, and PET-MAD relaxed them, and then, with every mass set to 25 u, melted the middle of the stack at 5000 K, held it at 3200 K for 4.5 ps, cooled it to 1400 K in 9 ps and then to 100 K, and relaxed it. r²SCAN at 500 eV (PAW, Γ point, dipole correction) then relaxed it for up to 12 steps, towards 0.12 eV/Å. Atoms tagged 0 stayed where the potentials put them, and those tagged 2 moved as one body. The undoped stacks' and crystalline oxides' values were calculated beforehand in the DFT code, with the same PAW files. A threshold shift is the vacuum step of a blank, which is the same stack with a layer of HfO₂, less this stack's.", "check_against_measurements": "This method missed its check: for six elements, differences between mean shifts were 0.32 V off, where 0.25 was allowed and predicting no change gives 0.44. That supports a large change's direction, and not its size. The other quantities are unchecked. No measured shift was compared for V.", "limits": "There is no silicon channel, gate metal or fixed charge, and the layer was put at the interface by hand. The potentials have no explicit long-range electrostatics. PET-MAD's energies favour large dipoles more than r²SCAN's do, so it probably exaggerates differences between layers. The slab's free faces can set its gap. The melt's height is fixed by an assumed volume for each oxide, which the added thickness mostly repeats.", "note": "This is one small glass. Its step scatters from glass to glass by 0.6 to 1.2 V, depending on the layer, so only the mean of many is a prediction. A state's shares are as the DFT code divides it among the atoms, and another division would give other shares.", "zero_of_the_shifts": "The blank only adds HfO₂ to HfO₂, which should shift nothing, yet its vacuum step lies 0.26 ± 0.05 V from that of the stack with no layer, for an unknown cause. So the zero of these shifts is unsure by about that much, and those from the blank were mostly more negative than the measured ones.", "threshold_shift_of_all_cells_V": {"mean": -0.343, "standard_error": 0.073, "cells": 127, "mean_from_the_stack_with_no_layer": -0.077}, "r2SCAN": {"vacuum_step_hafnia_less_silica_eV": -0.661, "slab_gap_eV": 2.37, "highest_filled_state_shares": {"Si": 0.0, "O": 0.95, "Hf": 0.04, "V": 0.0, "La": 0.0}, "lowest_empty_state_shares": {"Si": 0.0, "O": 0.25, "Hf": 0.03, "V": 0.72, "La": 0.0}, "threshold_shift_V": -0.955, "largest_force_left_eV_per_angstrom": 0.488, "dopants": {"La": {"effective_coordination_number": 5.17, "oxygen_bond_angstrom": 2.385, "share_of_its_oxygens_on_Si": 0.0, "share_of_its_oxygens_on_Hf": 0.42}, "V": {"effective_coordination_number": 3.91, "oxygen_bond_angstrom": 1.72, "share_of_its_oxygens_on_Si": 0.0, "share_of_its_oxygens_on_Hf": 0.61}}, "Si_O_Si_bridges": 48, "oxygens_on_one_Si": 0, "O_O_bonds": 0}, "structure_from_the_learned_potentials": {"cell_angstrom": [10.5, 10.5, 30.0], "elements": "Si O Si O O O O O O Si O O O O Si Si O Si O Si O O O O Si O Si Si O O Si O O Si Si Si O O O Si O Si O O O Si Si Si Si O O O O O O O O O O O Si Si O O Si O O Si O O O O Hf O O O O O O O O O O O Hf Hf Hf O Hf O O O O O Hf Hf O O Hf O Hf O O O Hf O O O O Hf Hf O O Hf O O O O Hf Hf O O Hf Hf O O Hf O O Hf O O O Hf Hf O O O Hf O Hf O Hf O V O O V O V O V O La V La O O O V O O O O O O O O O O", "tags": "11101010110010101110000110000110000010011010110111100110111000100001110011112122211211121222111221212222121122212221211121121112211112211221222211111111111111111111111111", "positions_angstrom": [[5.238, 9.53, 11.48], [10.17, 1.099, 10.291], [2.525, 8.897, 11.489], [9.895, 1.526, 6.238], [7.8, 4.891, 12.229], [2.95, 8.216, 5.516], [3.962, 8.873, 12.266], [3.954, 6.67, 8.941], [8.625, 2.289, 12.216], [9.754, 1.19, 11.878], [7.539, 0.433, 5.47], [5.524, 9.154, 5.441], [1.496, 7.658, 11.813], [8.316, 4.594, 7.882], [8.014, 9.294, 11.575], [4.426, 3.384, 8.764], [3.44, 1.984, 12.549], [7.231, 4.525, 9.058], [1.908, 2.223, 10.556], [0.412, 2.685, 6.781], [1.203, 8.597, 7.428], [1.874, 0.763, 8.406], [1.94, 2.366, 6.365], [7.481, 5.916, 9.89], [8.343, 6.12, 11.266], [10.326, 4.081, 6.216], [7.068, 9.426, 5.912], [8.041, 10.284, 8.511], [0.317, 2.795, 8.41], [5.393, 8.629, 10.124], [2.008, 1.451, 11.991], [9.375, 7.399, 7.462], [2.1, 6.208, 7.011], [9.219, 7.242, 5.844], [4.06, 9.236, 6.171], [2.875, 1.327, 7.216], [1.943, 0.94, 17.038], [3.12, 4.274, 8.436], [8.546, 5.795, 5.519], [7.488, 3.342, 11.765], [6.596, 9.511, 12.337], [1.636, 7.568, 6.238], [8.23, 7.689, 11.679], [5.764, 4.244, 8.411], [7.49, 3.335, 10.139], [4.772, 2.1, 11.595], [8.265, 1.59, 6.347], [4.155, 8.249, 9.156], [0.635, 6.886, 10.623], [4.51, 3.049, 10.329], [7.804, 9.934, 10.071], [0.289, 7.352, 5.311], [3.415, 0.221, 6.172], [9.965, 5.917, 11.174], [4.994, 0.582, 11.068], [9.588, 9.929, 8.175], [6.631, 3.268, 18.638], [6.067, 2.757, 12.339], [9.205, 10.185, 12.264], [7.849, 1.303, 7.926], [10.303, 8.498, 8.225], [2.657, 5.803, 8.485], [1.541, 5.995, 9.639], [7.112, 9.356, 7.544], [8.732, 4.411, 6.338], [4.313, 8.902, 7.722], [8.168, 8.371, 5.31], [0.918, 1.675, 9.397], [1.913, 10.344, 11.774], [10.451, 8.089, 9.774], [4.19, 2.051, 7.862], [7.878, 3.098, 5.845], [2.404, 2.142, 20.481], [10.194, 2.431, 16.323], [9.45, 6.006, 19.232], [0.534, 0.676, 20.752], [0.709, 4.198, 24.689], [0.813, 5.876, 21.048], [4.21, 4.199, 24.689], [0.71, 9.448, 24.69], [9.462, 1.789, 22.68], [0.651, 3.228, 20.871], [8.812, 1.042, 18.73], [7.71, 9.447, 24.689], [7.605, 9.85, 19.27], [0.595, 4.67, 19.398], [5.895, 7.162, 20.57], [4.212, 9.447, 24.689], [2.506, 7.091, 20.562], [5.961, 9.765, 22.87], [5.959, 1.792, 22.68], [9.462, 9.764, 22.869], [7.588, 8.383, 20.708], [4.09, 8.484, 21.193], [1.591, 2.989, 16.684], [2.46, 8.297, 24.26], [4.207, 7.007, 24.627], [9.47, 9.09, 19.333], [9.461, 3.048, 24.262], [5.576, 8.868, 19.274], [4.211, 5.632, 23.159], [7.713, 4.198, 24.69], [7.713, 7.006, 24.63], [4.212, 1.758, 24.636], [9.468, 7.49, 20.606], [2.46, 4.516, 22.871], [0.627, 9.226, 17.3], [2.048, 6.05, 18.795], [9.461, 4.512, 22.867], [5.961, 3.047, 24.263], [9.461, 8.296, 24.261], [7.664, 0.651, 20.969], [0.711, 7.006, 24.634], [4.212, 0.385, 23.164], [2.455, 7.043, 22.676], [4.212, 5.982, 20.986], [0.711, 1.757, 24.635], [4.513, 2.639, 17.141], [7.783, 4.732, 19.488], [1.002, 9.718, 19.144], [2.462, 1.795, 22.681], [4.566, 0.466, 21.035], [9.405, 1.988, 20.57], [2.461, 3.049, 24.264], [9.426, 3.446, 19.006], [2.747, 0.441, 19.435], [8.546, 2.46, 17.334], [5.962, 4.515, 22.871], [5.962, 7.04, 22.678], [5.975, 2.14, 20.478], [7.618, 5.94, 21.098], [7.69, 3.25, 20.929], [5.889, 0.807, 18.781], [7.712, 0.382, 23.162], [0.71, 5.634, 23.16], [2.21, 10.032, 14.679], [2.814, 8.591, 19.114], [7.711, 1.756, 24.632], [0.712, 0.384, 23.163], [1.583, 6.933, 15.787], [7.713, 5.631, 23.16], [9.464, 7.04, 22.678], [5.961, 8.297, 24.259], [2.462, 9.768, 22.872], [7.685, 8.038, 16.117], [7.373, 9.215, 17.328], [0.57, 1.667, 12.744], [2.9, 0.664, 15.674], [6.543, 6.845, 15.82], [4.131, 9.626, 19.914], [6.959, 1.737, 16.281], [2.482, 6.18, 16.985], [2.656, 2.224, 15.057], [0.271, 8.768, 15.256], [5.512, 1.35, 17.125], [5.482, 5.005, 16.975], [9.204, 7.158, 16.624], [8.302, 8.791, 14.782], [3.971, 6.86, 17.1], [9.527, 5.445, 16.33], [4.592, 0.19, 16.198], [4.196, 2.993, 20.506], [2.986, 4.617, 16.429], [0.855, 8.361, 20.688], [9.688, 5.237, 14.771], [0.471, 4.816, 17.162], [8.117, 4.538, 16.948], [2.823, 8.806, 9.898], [6.279, 6.02, 18.911], [1.871, 3.124, 18.683]]}, "structure_after_r2SCAN": {"cell_angstrom": [10.5, 10.5, 30.0], "elements": "Si O Si O O O O O O Si O O O O Si Si O Si O Si O O O O Si O Si Si O O Si O O Si Si Si O O O Si O Si O O O Si Si Si Si O O O O O O O O O O O Si Si O O Si O O Si O O O O Hf O O O O O O O O O O O Hf Hf Hf O Hf O O O O O Hf Hf O O Hf O Hf O O O Hf O O O O Hf Hf O O Hf O O O O Hf Hf O O Hf Hf O O Hf O O Hf O O O Hf Hf O O O Hf O Hf O Hf O V O O V O V O V O La V La O O O V O O O O O O O O O O", "tags": "11101010110010101110000110000110000010011010110111100110111000100001110011112122211211121222111221212222121122212221211121121112211112211221222211111111111111111111111111", "positions_angstrom": [[5.223, 9.521, 11.496], [10.158, 1.096, 10.271], [2.529, 8.866, 11.499], [9.895, 1.526, 6.238], [7.78, 4.885, 12.229], [2.95, 8.216, 5.516], [3.966, 8.823, 12.275], [3.954, 6.67, 8.941], [8.594, 2.272, 12.187], [9.721, 1.177, 11.848], [7.539, 0.433, 5.47], [5.524, 9.154, 5.441], [1.525, 7.611, 11.771], [8.316, 4.594, 7.882], [7.996, 9.286, 11.564], [4.426, 3.384, 8.764], [3.417, 2.004, 12.597], [7.23, 4.525, 9.058], [1.903, 2.156, 10.593], [0.412, 2.685, 6.781], [1.203, 8.597, 7.428], [1.874, 0.763, 8.406], [1.94, 2.366, 6.365], [7.468, 5.913, 9.89], [8.33, 6.114, 11.267], [10.326, 4.081, 6.216], [7.068, 9.426, 5.912], [8.041, 10.284, 8.511], [0.317, 2.795, 8.41], [5.386, 8.634, 10.128], [1.991, 1.415, 12.048], [9.375, 7.399, 7.462], [2.1, 6.208, 7.011], [9.219, 7.242, 5.844], [4.06, 9.236, 6.171], [2.875, 1.327, 7.216], [2.457, 2.378, 17.109], [3.12, 4.274, 8.436], [8.546, 5.795, 5.519], [7.463, 3.338, 11.761], [6.588, 9.507, 12.336], [1.636, 7.568, 6.238], [8.197, 7.681, 11.671], [5.764, 4.244, 8.411], [7.474, 3.337, 10.137], [4.737, 2.101, 11.613], [8.265, 1.59, 6.347], [4.151, 8.254, 9.159], [0.628, 6.868, 10.611], [4.483, 3.029, 10.327], [7.78, 9.935, 10.064], [0.289, 7.352, 5.311], [3.415, 0.221, 6.172], [9.947, 5.911, 11.161], [4.95, 0.574, 11.106], [9.588, 9.929, 8.175], [6.309, 4.743, 18.898], [6.036, 2.772, 12.335], [9.2, 10.17, 12.223], [7.849, 1.303, 7.926], [10.303, 8.498, 8.225], [2.657, 5.803, 8.485], [1.52, 5.975, 9.615], [7.112, 9.356, 7.544], [8.732, 4.411, 6.338], [4.313, 8.902, 7.722], [8.168, 8.371, 5.31], [0.92, 1.671, 9.402], [1.913, 10.298, 11.868], [10.45, 8.082, 9.769], [4.19, 2.051, 7.862], [7.878, 3.098, 5.845], [2.317, 3.452, 20.653], [10.384, 3.58, 16.456], [9.346, 7.296, 19.363], [0.322, 1.922, 20.983], [0.54, 5.5, 24.837], [0.71, 7.107, 21.192], [4.042, 5.5, 24.837], [0.541, 10.749, 24.838], [9.293, 3.091, 22.828], [0.53, 4.484, 20.995], [8.733, 2.353, 18.883], [7.541, 10.748, 24.837], [7.458, 11.186, 19.406], [0.497, 5.937, 19.533], [5.733, 8.506, 20.71], [4.043, 10.749, 24.837], [2.319, 8.396, 20.737], [5.792, 11.066, 23.018], [5.79, 3.093, 22.828], [9.293, 11.066, 23.017], [7.395, 9.733, 20.855], [3.894, 9.821, 21.362], [1.726, 4.306, 16.788], [2.291, 9.598, 24.408], [4.038, 8.308, 24.775], [9.282, 10.32, 19.437], [9.292, 4.349, 24.41], [5.362, 10.261, 19.412], [4.042, 6.934, 23.307], [7.544, 5.499, 24.838], [7.544, 8.307, 24.778], [4.043, 3.059, 24.785], [9.25, 8.767, 20.751], [2.291, 5.818, 23.019], [0.43, 11.176, 17.525], [1.96, 7.339, 18.948], [9.292, 5.813, 23.015], [5.792, 4.348, 24.411], [9.292, 9.598, 24.409], [7.49, 1.978, 21.09], [0.542, 8.307, 24.782], [4.043, 1.687, 23.312], [2.286, 8.344, 22.824], [4.057, 7.324, 21.118], [0.542, 3.058, 24.783], [4.712, 4.043, 16.907], [7.647, 6.049, 19.638], [0.777, 11.055, 19.423], [2.294, 3.096, 22.83], [4.357, 1.812, 21.141], [9.25, 3.297, 20.742], [2.292, 4.35, 24.412], [9.311, 4.745, 19.175], [2.517, 1.748, 19.616], [8.763, 3.757, 17.441], [5.793, 5.816, 23.02], [5.793, 8.342, 22.826], [5.839, 3.506, 20.561], [7.475, 7.278, 21.238], [7.573, 4.568, 21.082], [5.819, 2.201, 18.79], [7.543, 1.684, 23.31], [0.541, 6.936, 23.308], [2.294, 11.383, 14.85], [2.585, 9.903, 19.275], [7.542, 3.057, 24.78], [0.543, 1.686, 23.311], [1.47, 8.462, 16.174], [7.544, 6.933, 23.308], [9.295, 8.341, 22.826], [5.792, 9.599, 24.408], [2.293, 11.07, 23.02], [7.665, 9.414, 16.251], [7.196, 10.51, 17.476], [0.521, 1.63, 12.75], [3.129, 2.12, 15.599], [6.606, 8.161, 15.866], [3.907, 10.942, 20.074], [7.194, 3.062, 16.412], [2.459, 7.597, 17.213], [2.63, 3.647, 15.005], [0.246, 10.386, 15.597], [5.649, 2.708, 17.081], [5.476, 6.412, 17.096], [9.182, 8.598, 16.83], [8.328, 10.266, 14.988], [3.949, 8.277, 17.306], [9.438, 6.841, 16.56], [4.865, 1.62, 15.962], [4.054, 4.341, 20.701], [2.925, 6.037, 16.58], [0.633, 9.605, 20.899], [9.547, 6.612, 14.998], [0.349, 6.077, 17.291], [8.089, 5.819, 17.165], [2.832, 8.84, 9.904], [6.228, 7.456, 19.036], [1.833, 4.439, 18.817]]}, "run_times": ["melt and quench of 2 cells with the learned potential PET-MAD, 64 runs (170 atoms): 3,049 to 9,246 s each on 4 vCPUs (AMD EPYC).", "r²SCAN relaxation, 128 runs (170 atoms): 120 to 1,245 s each on 16 vCPUs (AMD EPYC, Intel Xeon).", "HSE06 single point, 4 runs (170 atoms): 857 to 1,393 s each on 16 vCPUs (AMD EPYC, Intel Xeon)."]}